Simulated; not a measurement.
{"material": "amorphous Ti₄₂Te₅₈ oxide", "nominal_atomic_percent": {"O": 66.67, "Te": 19.33, "Ti": 14.0}, "how_its_cells_were_made": "The learned potential PET-MAD-S 1.6 cooled 6 melts of about 100 atoms (starting temperature 2900 to 3200 K) at 64 to 71 K/ps, with its pressure corrected to DFT's, to 45% of their starting temperature, and then to 300 K in a few ps. VASP, in r²SCAN+rVV10 without spin, then relaxed each glass's atoms and volume at 0 K. Springs kept the hot anions from pairing. So fast a quench leaves more disorder than a real glass has, and the composition may really crystallise or unmix.", "cell": "Number 1 of 6. One cell's values scatter about the glass's.", "atoms_in_the_cell": {"O": 66, "Te": 19, "Ti": 14}, "structure": {"method": "A learned potential's quench, last relaxed in r²SCAN+rVV10 by our DFT code.", "cubic_cell_side_angstrom": 11.212, "positions_angstrom": {"O": [[9.16, 7.58, 2.16], [4.66, 2.8, 5.72], [7.46, 6.78, 7.98], [7.03, 2.81, 7.97], [1.53, 5.42, 0.55], [7.93, 9.69, 6.32], [0.18, 3.03, 1.14], [3.81, 3.17, 10.2], [1.15, 8.94, 1.6], [10.16, 10.24, 2.83], [1.13, 0.37, 0.96], [7.22, 9.14, 3.47], [3.24, 5.14, 4.76], [4.1, 6.48, 6.94], [5.11, 0.24, 0.17], [5.77, 0.52, 2.76], [5.39, 0.09, 6.07], [6.32, 5.47, 5.97], [9.73, 8.71, 4.8], [1.64, 11.1, 4.85], [2.41, 5.99, 9.22], [3.35, 10.19, 2.84], [3.36, 8.94, 5.8], [4.85, 7.31, 9.13], [10.25, 2.71, 5.71], [10.41, 5.34, 10.61], [6.39, 6.85, 0.59], [9.8, 9.94, 8.58], [9.71, 4.33, 7.97], [7.4, 9.22, 8.88], [2.99, 2.94, 1.81], [8.6, 3.47, 3.48], [10.38, 9.92, 0.14], [4.71, 1.77, 8.18], [5.79, 2.84, 1.39], [3.59, 7.34, 0.65], [0.87, 4.38, 6.67], [11.18, 6.61, 8.34], [1.05, 9.79, 7.17], [1.91, 2.6, 4.89], [11.1, 1.5, 3.35], [5.81, 4.8, 9.03], [9.17, 7.84, 9.93], [5.11, 7.45, 4.6], [6.6, 2.08, 10.4], [6.99, 0.41, 7.92], [5.25, 8.87, 2.0], [0.91, 1.44, 7.09], [0.95, 8.07, 10.36], [0.86, 11.02, 9.51], [0.88, 3.15, 9.19], [4.59, 5.2, 2.09], [10.32, 0.0, 5.85], [9.85, 1.49, 8.24], [10.83, 5.32, 2.76], [6.93, 6.41, 3.09], [4.62, 10.29, 8.87], [7.45, 1.89, 5.39], [8.97, 3.0, 10.22], [8.93, 5.87, 4.49], [1.74, 6.98, 6.27], [8.33, 0.25, 10.32], [2.62, 7.52, 3.39], [3.04, 9.78, 11.15], [3.04, 3.6, 7.69], [7.6, 9.42, 0.69]], "Te": [[1.22, 4.37, 2.05], [10.8, 1.19, 1.52], [8.51, 3.44, 5.41], [4.77, 5.97, 0.27], [6.97, 6.95, 4.93], [8.89, 8.19, 8.09], [2.65, 2.28, 8.98], [6.19, 9.99, 7.39], [3.11, 7.45, 8.26], [4.84, 9.67, 10.63], [8.89, 5.34, 2.67], [0.12, 6.09, 6.54], [6.59, 1.12, 0.98], [5.17, 10.07, 3.52], [8.91, 10.47, 4.82], [2.59, 10.53, 6.38], [8.92, 4.78, 9.66], [10.68, 8.45, 3.05], [4.51, 3.4, 2.72]], "Ti": [[11.08, 11.07, 7.98], [5.5, 2.98, 9.28], [0.52, 1.38, 5.06], [3.02, 3.67, 5.84], [8.16, 1.56, 9.09], [0.97, 9.92, 11.02], [3.36, 7.0, 4.96], [7.12, 8.16, 1.91], [2.9, 8.63, 1.95], [5.84, 6.07, 7.81], [8.8, 9.67, 10.54], [11.05, 2.94, 7.71], [5.91, 1.78, 6.62], [0.79, 6.34, 10.16]]}}, "density": {"method": "The volume that VASP's r²SCAN+rVV10 gave after the learned potential's quench.", "known_error": "It was 4% from the measured density (root mean square) in 45 oxide glasses and dense films.", "g_per_cm3": 4.89}, "thermal_conductivity": {"method": "Calculated by the harmonic theory of Allen and Feldman, in r²SCAN+rVV10 without spin, by our plane-wave PAW DFT code. That relaxed the cell's atoms again at its volume, to 0.003 eV/Å, and found its force constants by perturbation theory, at 500 eV and Γ. They were interpolated to 4×4×4 wavevectors, with the long-ranged forces of the Born charges. A mode's diffusivity sums its couplings to the others by the heat flux, and we gave that sum's delta function a Gaussian's standard deviation of 1 meV, which is four spacings of the lower half of the modes. The modes have Bose–Einstein statistics, and the structure is frozen at every temperature. Anharmonicity, the long free paths of sound waves, any electrons' heat and a film's interfaces are left out.", "known_error": "It usually reads low, and it failed its check on films. For about 55 bulk oxide glasses at room temperature, it gave a median 0.8 of the measured value, and 0.65 to 1.1 for eight in ten. About a quarter of those were measured as diffusivities, which we multiplied by our own heat capacities. For 19 oxide and nitride films the median was 0.8 too, but that range was 0.5 to 1.6, and it predicted the changes between one laboratory's films no better than assuming none. In–Zn and In–Ga–Zn oxides read 0.45 to 0.75, and no oxide of Hf or Zr could be checked. Other temperatures are nearly unchecked, and the cold values can be much lower still, as Si₃N₄'s was at 100 K.", "at_300_k_w_per_m_k": 0.648, "along_x_y_and_z_at_300_k_w_per_m_k": [0.744, 0.653, 0.546], "by_temperature_w_per_m_k": {"100 K": 0.334, "150 K": 0.453, "200 K": 0.539, "250 K": 0.602, "300 K": 0.648, "400 K": 0.707, "500 K": 0.741, "600 K": 0.761}}, "dielectric_response": {"method": "Perturbation theory in r²SCAN+rVV10 by our DFT code, on a shifted 2×2×2 mesh, with the ions' part from the harmonic modes at Γ. One soft mode can dominate that part in a cell.", "known_error": "These weren't themselves checked against measurements. In 356 oxide cells both constants were a median 2% above those of a method in VASP, whose static constant erred by about 25% against measured oxides. That one was 1.6 to 1.8 times too high for five of nine films with much La or Zr, and only 0.4 to 0.6 of the four highest measured constants, those of Nb₂O₅, SrTa₂O₆, LaLuO₃ and a bismuth borate.", "electronic_dielectric_constant": 4.84, "static_dielectric_constant": 22.8, "mean_born_charges_e": {"O": -2.39, "Te": 4.33, "Ti": 5.38}}, "run_times": ["r²SCAN+rVV10 relaxation, perturbation theory with a field and Allen–Feldman sums in our DFT code (99 atoms): 633 s on 16 vCPUs (AMD EPYC)."]}